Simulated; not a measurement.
{"formula": "LaSiF7", "space_group": "P2_1/c", "property": "refractive index and optical absorption", "method": {"name": "r²SCAN by independent particles, moved to HSE06's gap, without excitons, local fields, phonons or spin–orbit coupling", "program": "dft", "known_error": "In our tests on 54 crystals with direct gaps over 1.2 eV, it missed the refractive index measured below the gap by 3% on average, while Abbe numbers were about a quarter too high, and absorption near the edge was often only half the measured."}, "notes": ["r²SCAN misplaces the f levels of La, so the transitions from or to them are unreliable.", "The onsets rest on HSE06's gap, which is too narrow in such halides, and leave out excitons, which lower a real edge and so take back part of that error. In our tests on five, that gap lay from 1.5 eV under the measured edge of absorption to 0.3 above it.", "The remaining notes are on the crystal's structure and ground state.", "The gap of a halide in r²SCAN is typically 25 to 35% too narrow, by our tests."], "caution": "Some of these results are doubtful; see the notes after them.", "structure": {"cell": {"a": 9.026, "b": 5.117, "c": 12.218, "beta": 120.07}, "sites": [["La", "4e", 0.1877, 0.2404, 0.2586], ["Si", "4e", 0.2824, 0.745, 0.0425], ["F", "4e", 0.0653, 0.7391, 0.9554], ["F", "4e", 0.052, 0.6788, 0.7208], ["F", "4e", 0.274, 0.5483, 0.1507], ["F", "4e", 0.274, 0.007, 0.1229], ["F", "4e", 0.2902, 0.0193, 0.4625], ["F", "4e", 0.2918, 0.5575, 0.4355], ["F", "4e", 0.5019, 0.2431, 0.3698]], "relaxed_in": "r²SCAN", "starting_structure": "a guess, made by putting other elements into a known structure and scaling its cell"}, "values": {"refractive_index_at_long_wavelengths": 1.42, "electronic_permittivity": 2.03, "refractive_index_at_589_nm": 1.43, "refractive_index_at_589_nm_by_polarisation": {"along b": 1.42, "nearly perpendicular to the ab plane": 1.43, "at 8° from a": 1.44}, "birefringence_at_long_wavelengths": 0.016, "birefringence_at_589_nm": 0.016, "abbe_number": 130, "onset_of_direct_absorption_at_1_per_μm_eV": 9.91, "onset_above_band_gap_eV": 0.01, "onset_of_direct_absorption_at_10_per_μm_eV": 10.06, "direct_absorption_at_589_nm_per_μm": 0, "efficiency_of_an_ideal_solar_cell_0.5_μm_thick_by_direct_absorption_percent": 0.0}, "ground_state": {"method": "r²SCAN", "program": "dft", "energy_above_hull_meV_per_atom": 0, "magnetic_order": "none"}, "notes_on_the_results": {"notes": ["Every transition is moved up by 2.79 eV, which makes the least direct gap 9.89 eV, as in HSE06. That is also its band gap.", "The transition across r²SCAN's least direct gap, at Γ, is weak: its Kane energy 2|p|²/m is 0.03 eV, as a mean over polarisations. That is summed over the 4 transitions within about 0.03 eV of the lowest. The first transition at that point whose mean Kane energy is 1 eV or more lies 2.00 eV higher.", "The polarisations' onsets lie close together: their spread, from where one reaches 1 per μm to where all do, is 0.05 eV.", "Up to 17 eV, the mean ε₂, smoothed by 0.1 eV, has peaks of 0.83 at 10.3 eV, 2.5 at 13.8 eV, 1.9 at 15.7 eV and 1.2 at 16.7 eV.", "Spin–orbit coupling, which is left out, narrows the band gap by 0.09 eV, and may move the onsets by as much.", "The remaining notes are on the crystal's structure and ground state.", "The crystal's relaxation moved far from the starting structure."]}, "run_times": {"this_property": ["HSE06 single point with band energies (36 atoms, 12 k-points, bands at 8 k-points): 28 s on 16 vCPUs (AMD EPYC).", "r²SCAN single point with independent-particle optics (36 atoms, 36 k-points, 18-point k-mesh for the optics, 296 bands, k·p interpolation between the k-points): 57 s on 16 vCPUs (AMD EPYC).", "r²SCAN single point with independent-particle optics (36 atoms, 36 k-points, 1 k-point for the optics, 127 empty bands): 14 s on 16 vCPUs (AMD EPYC).", "Together these used 26 vCPU-minutes."]}}